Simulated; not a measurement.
{"formula": "CsLiMgS2", "space_group": "C2/m", "property": "effective masses", "method": {"name": "r²SCAN+rVV10 without spin–orbit coupling or phonons, as the bare bands' conductivity masses, averaged over each edge's carriers at 300 K", "program": "The DFT code and BoltzTraP2 26.3.1", "known_error": "We have no test on bands as narrow as its holes', whose masses depend strongly on the functional, and whose real carriers often hop as small polarons, while in our tests the electrons' masses of 12 semiconductors were 8% off HSE06's."}, "notes": ["A carrier's mass is the harmonic mean over directions.", "The distance to the next band is the least at one k-point, among the states within 0.1 eV of the edge.", "Coordinates of k are in the reciprocal axes of the conventional cell.", "The remaining notes are on the crystal's structure and ground state.", "The gap in r²SCAN+rVV10 is typically 20 to 30% too narrow, by our tests."], "values": {"electron_mass_mₑ": 0.42, "electron_masses_by_direction_mₑ": {"along b": 0.33, "at 13° from [10−1]": 0.38, "at 4° from [101]": 0.68}, "electron_density_of_states_mass_mₑ": 0.42, "effective_density_of_conduction_states_at_300_K_per_cm3": 6.7e+18, "conduction_bottom_at": "Γ", "distance_to_the_next_conduction_band_eV": 0.58, "hole_mass_mₑ": 3.0, "hole_masses_by_direction_mₑ": {"along b": 1.5, "at 17° from the normal to the ab plane": 5.9, "at 17° from a": 7.0}, "hole_density_of_states_mass_mₑ": 6.9, "effective_density_of_valence_states_at_300_K_per_cm3": 4.5e+20, "valence_top_at": "near k = (0.7, 0, −0.24)", "distance_to_the_next_valence_band_eV": 0.0}, "structure": {"cell": {"a": 13.304, "b": 4.116, "c": 10.349, "beta": 119.42}, "sites": [["Cs", "4i", 0.1661, 0, 0.1302], ["Li", "4i", 0.3424, 0, 0.5586], ["Mg", "4i", 0.0296, 0, 0.6678], ["S", "4i", 0.1599, 0, 0.5642], ["S", "4i", 0.4678, 0, 0.2002]], "relaxed_in": "r²SCAN+rVV10", "starting_structure": "a calculated one from the Alexandria database"}, "ground_state": {"method": "r²SCAN+rVV10", "program": "dft", "energy_above_hull_meV_per_atom": 21, "magnetic_order": "none"}, "notes_on_the_results": {"notes": ["The valence band comes within 0.02 eV of its top at Γ too.", "The remaining notes are on the crystal's structure and ground state.", "The crystal lies 21 meV per atom above another structure of this formula, one from OQMD in space group I-4m2."]}, "run_times": {"this_property": ["r²SCAN+rVV10 single point with band energies, 5 runs (10 atoms, 36 k-points): from 6 s (bands at 262 k-points) to 12 s (bands at 320 k-points) on 16 vCPUs, summing to 45 s.", "r²SCAN+rVV10 single point with band energies, 2 runs (10 atoms, 36 k-points): 5 s (bands at 1 k-point) and 6 s (bands at 20 k-points) on 4 vCPUs (AMD EPYC).", "BoltzTraP2, band interpolation and Boltzmann transport (10 atoms, 6 bands, 598 irreducible k-points): 28 s on 4 vCPUs (Intel Xeon).", "Together these used 15 vCPU-minutes."]}}